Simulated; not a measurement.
{"formula": "Li4CoAlO6", "space_group": "C2", "property": "relaxed structure and formation energy", "method": {"name": "r²SCAN+U (U = 2.3 eV on Co)", "program": "dft", "known_error": "On oxides and halides with a U in our tests, it missed measured formation enthalpies by 0.03 eV per atom and volumes by 1% on average. Its competing phases and elements may have used any of our builds. Put on one zero, their energies agreed within 0.13 meV per atom in nine of ten, but about one magnetic run in fifty ended in another state."}, "notes": ["A learned potential took the relaxation's first steps, and DFT finished it. No distortion of lower symmetry was looked for, except any that an order of spins or orbitals brings, so the crystal may be unstable against one.", "The hull is built from a list of measured and predicted phases of these elements, in the same method. Most of those were relaxed by a learned potential and then loosely by DFT, which in a few left the potential's cell as it was.", "The energies of the metals with a U, and of O₂, F₂ and Cl₂, each have a shift that is fitted to measured formation enthalpies.", "A label such as Li1 counts that element's sites, in the structure's order.", "The formation energy is relative to bcc Li, Co's fitted energy, fcc Al and O₂'s fitted energy.", "Our list of phases has no other structure of this formula, so none was compared.", "Its gap is called direct or indirect in the zone of the magnetic cell, which is twice as large as the crystal's primitive cell and folds its bands.", "In our tests on oxides, the gap in r²SCAN with a U missed measured ones by 0.5 eV on average, and was about as often too wide as too narrow.", "r²SCAN+U can choose the wrong magnetic order, or give one to a crystal that really has none."], "caution": "Some of these results are doubtful; see the notes after them.", "structure": {"cell": {"a": 4.87, "b": 8.443, "c": 4.975, "beta": 109.21}, "sites": [["Li", "2a", 0, 0, 0], ["Li", "2a", 0, 0.3223, 0], ["Li", "2a", 0, 0.6434, 0], ["Li", "2b", 0, 0.1593, 0.5], ["Co", "2b", 0, 0.4913, 0.5], ["Al", "2b", 0, 0.8243, 0.5], ["O", "4c", 0.2138, 0.6567, 0.7262], ["O", "4c", 0.2415, 0.479, 0.2805], ["O", "4c", 0.2477, 0.8405, 0.277]], "relaxed_in": "r²SCAN+U (U = 2.3 eV on Co)", "before_relaxation": {"source": "a calculated one from the Open Quantum Materials Database", "space_group": "C2", "cell": {"a": 4.867, "b": 8.424, "c": 4.969, "beta": 109.36}, "sites": [["Li", "2a", 0, 0, 0], ["Li", "2a", 0, 0.3195, 0], ["Li", "2a", 0, 0.6423, 0], ["Li", "2b", 0, 0.1565, 0.5], ["Co", "2b", 0, 0.4884, 0.5], ["Al", "2b", 0, 0.8221, 0.5], ["O", "4c", 0.2161, 0.6549, 0.7277], ["O", "4c", 0.2424, 0.477, 0.278], ["O", "4c", 0.2472, 0.8377, 0.2745]]}}, "values": {"formation_energy_eV_per_atom": -2.087, "energy_above_hull_meV_per_atom": 35, "band_gap_eV": 1.03, "gap_is_direct": false, "least_direct_gap_eV": 1.06, "density_g_per_cm3": 3.6, "volume_Å3_per_atom": 8.05, "magnetic_order": "antiferromagnetic", "kind_of_order_is_decided_in_this_method": true, "net_moment_μB_per_formula_unit": 0.0, "dimensions_of_bonding": 3, "is_polar": true, "nearest_neighbours_Å": {"Co–O": 1.85, "Al–O": 1.89, "Li–O": 1.97}, "neighbours": {"Li1, Li2 and Li3": "6 O at 1.97 to 2.24 Å [LiO₆ octahedron, uneven bonds, angles 80 to 101°]", "Li4": "6 O (4 at 2.05 and 2 at 2.06 Å) [LiO₆ octahedron, angles 83 to 96°]", "Co": "6 O (2 at 1.85, 2 at 1.86 and 2 at 1.88 Å) [CoO₆ octahedron, angles 84 to 94°]", "Al": "6 O at 1.89 Å [AlO₆ octahedron, angles 82 to 94°]", "O1, O2 and O3": "1 Co at 1.85 to 1.88 Å, 1 Al at 1.89 Å and 4 Li at 1.97 to 2.24 Å"}, "shortest_distances_of_other_pairs_Å": {"Li–Li": 2.71, "Li–Co": 2.8, "Li–Al": 2.81, "Co–Al": 2.81}, "lowest_mixture_of_other_formulas": [{"formula": "Li2CoO3", "space_group": "C2/m", "share_of_atoms": 0.5, "formation_energy_eV_per_atom": -1.682, "structure_is_from": "the Materials Project"}, {"formula": "LiAlO2", "space_group": "R-3m", "share_of_atoms": 0.333, "formation_energy_eV_per_atom": -3.042, "structure_is_from": "the Materials Project"}, {"formula": "Li2O2", "space_group": "P6_3/mmc", "share_of_atoms": 0.167, "formation_energy_eV_per_atom": -1.602, "structure_is_from": "the Materials Project"}], "energy_above_that_mixture_meV_per_atom": 35}, "notes_on_the_results": {"notes": ["Through their 6 O, Li1 to Li3 each share edges with 8 Li, 2 Co and 2 Al, and corners with 2 Li (Li–O–Li 169 to 171°), 2 Co and 2 Al. Through its 6 O, Li4 shares edges with 6 Li, 3 Co and 3 Al, and corners with 6 Li (Li–O–Li 169 to 171°). Through its 6 O, Co shares edges with 9 Li and 3 Al, and corners with 6 Li. Through its 6 O, Al shares edges with 9 Li and 3 Co, and corners with 6 Li.", "Occupations of the d shells' natural orbitals, out of 1 for each spin, with U = 2.3 eV on Co: Co, majority 1.00 × 3, 0.68 × 2 and minority 1.00, 0.54, 0.52, 0.27 × 2.", "The electrons with a U may settle in several states, and this is the lowest that a search found in this cell."]}, "run_times": {"relaxation_and_ground_state": ["The learned potential PET-OMat, first guess at the structure, which DFT may not use (12 atoms): 8 s on 4 vCPUs (AMD EPYC).", "r²SCAN+U single point, 21 runs: from 9 s (12 atoms, 5×5×5 k-mesh, light settings) to 68 s (12 atoms, 100 k-points, spin-polarised) on 4 vCPUs (Intel Xeon), summing to 9.2 min.", "r²SCAN+U single point, 12 runs (spin-polarised): from 5 s (24 atoms, 60 k-points, light settings) to 47 s (48 atoms, 40 k-points, light settings) on 16 vCPUs, summing to 4.4 min.", "r²SCAN+U search for the lowest filling of the orbitals, 3 runs (spin-polarised, light settings): from 24 s (24 atoms, 12 k-points) to 52 s (12 atoms, 3×3×3 k-mesh) on 4 vCPUs (Intel Xeon), summing to 2.0 min.", "r²SCAN+U relaxation (12 atoms, 192 k-points, spin-polarised, 8 steps): 26 s on 16 vCPUs (Intel Xeon).", "r²SCAN+U single point with band energies, 3 runs (24 atoms, 256 k-points, spin-polarised): from 30 s (bands at 11 k-points) to 47 s (bands at 120 k-points) on 16 vCPUs (Intel Xeon), summing to 2.0 min.", "Together these used 2.6 vCPU-hours."]}}